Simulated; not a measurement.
{"formula": "Ho2NiGe6", "space_group": "Amm2", "property": "optical response and colour of a metal", "method": {"name": "r²SCAN", "program": "our DFT code", "known_error": "In our tests on 21 metals, its reflectance near 633 nm missed the measured one by 4 percentage points in the median, but by 19 to 28 in copper, TiN and AuAl₂, and in an earlier test by 38 in VN."}, "notes": ["The spectrum is that of independent particles, without local fields or spin–orbit coupling. The free electrons' damping isn't calculated, but taken as 0.1 eV. The transitions between bands are smeared by 0.1 eV, and their lifetimes, which would smooth peaks and dips, are left out.", "A reflectance is a flat surface's at normal incidence, and the colour is that of its mirror reflection in daylight. They and ε are means over polarisations. The film is free-standing and has that mean ε, and the sunlight is AM1.5G. The sphere is far smaller than the wavelength, and a value for a range is a mean over photon energy.", "The 4f electrons of Ho are held in the core, so every transition from or to them is missing.", "The lowest plasmon is taken as the first energy at which ε₁ rises through zero with an ε₂ under 2, or under 5 if that zero is sharp. The strongest peak of energy loss can lie far higher. Over 8 eV ε₁ often grazes zero, so the plasmon can be many eV wide, and another zero could have counted. Its energy hasn't been tested against measurement.", "The remaining notes are on the crystal's structure and ground state.", "Ho is calculated as trivalent, with its 4f electrons held in the core, so their moment and levels are left out. Its PAW file is pslibrary's, regenerated with an added f projector that was set by agreement with VASP."], "values": {"unscreened_plasma_energy_of_free_electrons_eV": 4.14, "least_unscreened_plasma_energy_over_polarisations_eV": 2.38, "polarisation_of_plasmon_and_onset": "along b", "lowest_plasmon_eV": 16.4, "interband_onset_eV": null, "reflectance_percent": {"450 nm": 56, "550 nm": 58, "633 nm": 59, "650 nm": 59}, "permittivity_at_633_nm": {"ε1": -0.42, "ε2": 24}, "interband_ε2": {"0.5 eV": 50, "0.75 eV": 44, "1 eV": 46, "1.25 eV": 31, "1.5 eV": 28, "2 eV": 23, "3 eV": 16, "5 eV": 10}, "plasmonic_quality_−ε1/ε2_at_633_nm": 0.02, "colour_CIELAB": {"L*": 81, "a*": 0, "b*": 2, "C*": 2}, "sunlight_absorbed_by_an_opaque_piece_percent": 40, "daylight_through_a_10_nm_film_percent": 21, "width_of_hyperbolic_range_eV": 0.0, "absorption_of_a_small_sphere_in_water_um2_per_um3": {"400 to 700 nm": 13, "700 to 1350 nm": 4.0}, "mean_interband_ε2_from_800_to_2500_nm": 39}, "structure": {"cell": {"a": 4.024, "b": 3.956, "c": 21.283}, "sites": [["Ho", "2a", 0, 0, 0], ["Ho", "2a", 0, 0, 0.3345], ["Ni", "2b", 0.5, 0, 0.5572], ["Ge", "2a", 0, 0, 0.6135], ["Ge", "2a", 0, 0, 0.7295], ["Ge", "2b", 0.5, 0, 0.1141], ["Ge", "2b", 0.5, 0, 0.2307], ["Ge", "2b", 0.5, 0, 0.4501], ["Ge", "2b", 0.5, 0, 0.8768]], "relaxed_in": "r²SCAN", "starting_structure": "a calculated one from the Materials Project"}, "ground_state": {"method": "r²SCAN", "program": "our DFT code", "energy_above_hull_meV_per_atom": 20, "magnetic_order_without_4f_moments": "none"}, "notes_on_the_results": {"notes": ["The free electrons' plasma energy is 4.14 eV (4.5 along a, 5.0 along b and 2.4 along c). The plasmon is given for light polarised along b, where the crystal conducts best. That polarisation's ε₁ first rises through zero at 0.80 eV, but with an ε₂ of 50 that is too damped to count as a plasmon. The lowest zero that is sharp, or has little loss, is the plasmon at 16.40 eV.", "For light polarised along b, the ε₂ of the transitions between bands is already over 1 at 0.3 eV, the lowest energy that is looked at, so no onset is given. A clear window, in which it stays under 1 just above the plasmon, is looked for only where the plasmon lies under 5 eV.", "At 633 nm, by axis, ε is −7.5 + 26i along a, −9.0 + 26i along b and 15 + 18i along c. Depending on the polarisation, it reflects 64% along a, 65% along b and 47% along c, a contrast of 17 points by the unrounded values.", "The absorption of a small sphere of it in water has no strong, clear peak between 0.5 and 5 eV, but rises to 54 μm² per μm³ by 5 eV. The sphere's plasmon needs ε₁ near −3.5 and a small ε₂.", "From 0.37 eV to 4.21 eV, ε₁ is negative for one polarisation and positive for another. But to count as hyperbolic it has to be larger in size than ε₂ in both, and no such range is 0.05 eV wide. Within that stretch it comes nearest at 1.12 eV, where ε is −26 + 43i along a, −7.0 + 45i along b and 14 + 21i along c."]}, "run_times": {"this_property": ["Our DFT code, r²SCAN single point with independent-particle optics (9 atoms, 432 k-points, 65 empty bands): 32 min on 4 vCPUs (AMD EPYC)."]}}